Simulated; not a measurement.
{"property": "formation energy and charge levels of a defect in a 2D semiconductor or insulator", "host": "monolayer GaTe (GaSe type)", "formula": "GaTe", "defect": "an adatom of Li", "symbol": "Li_ad", "series": ["Adatoms on monolayer GaTe, with what is put in changing", "Monolayers with Li as an adatom, with the host changing"], "method": "Plane-wave PAW DFT in our DFT code, on a free-standing monolayer that repeats only in its plane, with no symmetry and no vibrations. r²SCAN+rVV10 made 93 rough relaxations in a cell of 36 sites at one k-point, from different sites, remade bonds, random moves and net spins, and from the lowest neutral shapes among 120 relaxations in a learned potential. The search had no starts from the learned potential PET-MAD. In 3,051 other cases its starts gave a neutral form over 0.1 eV (4% of a typical gap) below the other first starts' in 1.0%, and such a form of another defect in 2.4%. That test covered only neutral states. r²SCAN+rVV10 relaxed the lowest few at each charge in the main cell of 144 sites at Γ, and HSE06, which has no dispersion here, relaxed the lowest few of those, and each charge's shape at the next. r²SCAN+rVV10 also tried HSE06's lowest. rev-vdW-DF2 relaxed only r²SCAN+rVV10's lowest, or failing that HSE06's. Each of these three functionals has its own lattice, which is held. Forces were brought under 0.025 eV/Å. The charges from −2 to +2 were tried. The screened hybrid is a single point on HSE06's structure. It is r²SCAN with a share of exact exchange that follows the sheet's calculated screening, from 11% at short range to 100% at long range. Spin–orbit coupling is only in the values that name it, which are single points with any moment along the normal. Each listed charge's lowest state in the main cell was tested by our DFT code's search for lower electronic states. A charged cell is corrected to a lone defect by our own form of the dielectric-slab correction (after Komsa and others, Phys. Rev. X 4, 031044), with r²SCAN+rVV10's static polarisabilities and the far atoms' potentials. The large cell has 256 sites.", "lab_check_and_known_error": "This kind missed its lab check for levels, sites and ionisation energies, and passed it for the type of doping. The levels were measured by tunnelling in Mo and W dichalcogenides on substrates, while these sheets are free, and are themselves uncertain by 0.1 to 0.35 eV. With spin–orbit shifts added, HSE06's one-electron levels missed 21 measured depths by 0.30 eV on average (14% of the gap, against a mark of 10%), mostly by being shallower, and ordered 87% of clearly different pairs rightly. Its charge transition levels missed 12 by 0.29 eV (15%), the screened hybrid's by 0.27 (14%), and both ordered only 55% rightly. HSE06 had the measured type of doping in 24 of 26 cases, and the site, shape or spin in 10 of 14, some of them measured on thicker crystals, and two hosts' ionisation energies missed by 3% on average. Before doubtful measurements were set aside those were 25 of 29, 10 of 15 and, for three hosts, 6%. No formation energy was checked against a measurement. In r²SCAN+rVV10, and mostly in Mo and W dichalcogenides, a cell about twice as large moved formation energies and levels by 0.02 eV on average (under 1% of the mean energy or gap), though a shallow carrier's can move by 0.2. In that functional VASP repeated 49 formation energies to 0.02 eV on average (0.7% of their mean size), and 99 levels to under 0.01 eV (0.3% of the gap). In 59 cases from across this kind, a search with three times the starts found an HSE06 state that was over 0.1 eV lower (4% of a typical gap) at 10 of 195 charges, by up to 0.85 eV, though at none in a Mo or W dichalcogenide.", "definitions": "A defect counts as named while its guests stay near their sites and no other atom leaves its own by most of a bond. Other defects of the same atoms, such as swaps, weren't searched in full. Charge transition levels are thermodynamic, between the lowest shapes and spins found at each charge, and include the weakly screened energy of charging a sheet in vacuum. Of the band gaps, only the screened hybrid's and G₀W₀'s have that energy too, so a level just beyond another method's edge (a negative depth) can be inside a free sheet's gap. The screened hybrid's depths can be a few tenths of an eV too large, as its gap is mostly wider than G₀W₀'s and lacks spin–orbit coupling. A substrate or a dielectric would narrow the gap, and make donors and acceptors shallower. A carrier spreads over the cell if its mean weight on the outer half of the atoms is over 60% of that on all. A charge that is only such a carrier isn't counted, and a method that doesn't hold a charge has no value for its levels. A defect that is positive at mid-gap acts as a donor, and one that is negative as an acceptor, while a neutral one may still be a deep trap. There two charges are given where a level lies within 0.1 eV, and a neutral defect's spread carrier counts as given up. The screening length is 2π times the in-plane polarisability. One-electron levels are Kohn–Sham eigenvalues above that method's valence band, aligned by the far atoms with no charge correction. They're among the ten bands on either side of the last filled one, less those that spread over the cell. Without spin or spin–orbit coupling each holds two electrons. HSE06's solid reservoirs have r²SCAN+rVV10's cells, which are scaled to its own minimum unless they hold layers, chains or molecules. In a limit that is rich in one of the host's elements, the monolayer sets the other's, and no further compound is considered. A method in which the monolayer is unstable against its elements has no such limits. Heights count from the bent sheet, and nearest atoms are in Å from the defect's middle, with z along the normal. Moments are Hirshfeld's. A small v is a vacancy.", "notes": ["At the charge +2, r²SCAN+rVV10 didn't hold a further hole at the defect.", "At the charge -2, r²SCAN+rVV10 didn't hold a further electron at the defect."], "host_values": {"lattice_constants_Å": {"HSE06": [4.091], "r²SCAN+rVV10": [4.064], "rev-vdW-DF2": [4.107]}, "bonds_in_HSE06_Å": {"Ga–Ga": [2.45], "Ga–Te": [2.67]}, "band_gap_eV": {"HSE06": 2.17, "screened hybrid": 2.83, "r²SCAN+rVV10": 1.85, "rev-vdW-DF2": 1.45, "r²SCAN+rVV10 with spin–orbit coupling": 1.71, "G₀W₀ from r²SCAN, on HSE06's structure": 2.87}, "valence_band_from_the_vacuum_eV": {"HSE06": -5.73, "screened hybrid": -6.09, "r²SCAN+rVV10": -5.54, "rev-vdW-DF2": -5.5, "r²SCAN+rVV10 with spin–orbit coupling": -5.41}, "static_screening_length_in_r²SCAN+rVV10_Å": 44.5, "carriers_trapped_by_the_perfect_sheet": {"about": "In the same cells and methods, the sheet with no defect was searched for a pair of holes or of electrons that traps itself, from joined atoms and broken bonds, and in HSE06 for a single carrier, from a few distortions. A positive depth means that they are lower trapped than in the band, and a negative one that the state is metastable. No barrier to trapping was calculated, and none of this was checked against a measurement.", "states": [{"carriers": "a hole", "structure_in_HSE06": "No bond is made or broken. The largest moment is 0.07 μB, on Te.", "transition": "(+1/0)", "above_the_valence_band_eV": {"HSE06": -0.29, "screened hybrid": 0.07}}]}, "formation_energy_eV_per_formula_unit": {"HSE06": -0.93, "r²SCAN+rVV10": -0.72, "rev-vdW-DF2": -0.58}}, "formation_energy_when_neutral_eV": {"caution": "Some of these results are doubtful; see the notes after them.", "from bcc Li": {"HSE06": 0.43, "r²SCAN+rVV10": 0.31, "rev-vdW-DF2": 0.06, "r²SCAN+rVV10 in the large cell": 0.35}, "notes_on_the_results": {"caution": ["A carrier spreads over the cell, so this value depends on the cell's size. In r²SCAN+rVV10 it moves by +0.16 eV from Γ to the zone's boundary."]}}, "energy_released_as_the_free_neutral_atom_joins_the_sheet_eV": {"HSE06": 1.12, "r²SCAN+rVV10": 1.31, "rev-vdW-DF2": 1.5, "r²SCAN+rVV10 in the large cell": 1.27}, "charge_with_the_Fermi_level_at_mid_gap": {"HSE06": "+1", "screened hybrid": "+1", "r²SCAN+rVV10": "+1", "rev-vdW-DF2": "+1"}, "charges_stable_within_the_gap": {"HSE06": [1, 0, -1], "screened hybrid": [1, 0, -1]}, "charge_transition_levels": [{"transition": "(+1/0)", "caution": "Some of these results are doubtful; see the notes after them.", "from_the_vacuum_eV": {"HSE06": -3.97, "screened hybrid": -3.96, "r²SCAN+rVV10": -4.07, "rev-vdW-DF2": -4.41, "r²SCAN+rVV10 with spin–orbit coupling": -4.07, "r²SCAN+rVV10 in the large cell": -4.03}, "above_the_valence_band_eV": {"HSE06": 1.76, "screened hybrid": 2.13, "r²SCAN+rVV10": 1.47, "rev-vdW-DF2": 1.08, "r²SCAN+rVV10 with spin–orbit coupling": 1.34, "r²SCAN+rVV10 in the large cell": 1.51}, "below_the_conduction_band_eV": {"HSE06": 0.41, "screened hybrid": 0.71, "r²SCAN+rVV10": 0.38, "rev-vdW-DF2": 0.37, "r²SCAN+rVV10 with spin–orbit coupling": 0.37, "r²SCAN+rVV10 in the large cell": 0.34}, "notes_on_the_results": {"caution": ["A carrier spreads over the cell, so this is a shallow, band-like level whose depth is mostly set by the cell's size, above all in the screened hybrid. In r²SCAN+rVV10 it moves by +0.16 eV from Γ to the zone's boundary."]}}, {"transition": "(0/-1)", "caution": "Some of these results are doubtful; see the notes after them.", "from_the_vacuum_eV": {"HSE06": -3.71, "screened hybrid": -3.77, "r²SCAN+rVV10": -3.63, "rev-vdW-DF2": -3.69, "r²SCAN+rVV10 with spin–orbit coupling": -3.65, "r²SCAN+rVV10 in the large cell": -3.66}, "above_the_valence_band_eV": {"HSE06": 2.02, "screened hybrid": 2.32, "r²SCAN+rVV10": 1.91, "rev-vdW-DF2": 1.81, "r²SCAN+rVV10 with spin–orbit coupling": 1.76, "r²SCAN+rVV10 in the large cell": 1.88}, "below_the_conduction_band_eV": {"HSE06": 0.15, "screened hybrid": 0.52, "r²SCAN+rVV10": -0.06, "rev-vdW-DF2": -0.36, "r²SCAN+rVV10 with spin–orbit coupling": -0.05, "r²SCAN+rVV10 in the large cell": -0.03}, "notes_on_the_results": {"caution": ["A carrier spreads over the cell at one of the two charges, so this value depends on the cell's size. In r²SCAN+rVV10 it moves by -0.12 eV from Γ to the zone's boundary. At the charge -1 the same atoms were 0.5 eV lower as another defect, in HSE06, which isn't counted."]}}], "agreement_of_the_methods": "HSE06, r²SCAN+rVV10 and rev-vdW-DF2 agree on the sign of the formation energy from the elements, and span 0.37 eV, or 86% of the largest. HSE06, screened hybrid, r²SCAN+rVV10 and rev-vdW-DF2 agree on its charge at mid-gap. From the vacuum, the 4 functionals' (+1/0) levels span 0.45 eV, or 21% of HSE06's gap. From the vacuum, the 4 functionals' (0/-1) levels span 0.14 eV, or 6% of HSE06's gap.", "states": [{"charge": 1, "method": "HSE06", "net_spin_μB": 0, "structure": "One Li lies 1.52 Å beyond the sheet's outer plane of atoms, in line with a site of Ga along the normal, with 3 Te at 2.82 Å and 1 Ga at 2.93 Å.", "Bader_charges_e": ["Li +0.90"], "one_electron_levels_in_the_gap_eV": {"HSE06": [], "r²SCAN+rVV10 with spin–orbit coupling": []}, "charge_correction_eV": 0.72, "nearest_atoms": ["Li 0.00 0.00 3.92", "Te 0.00 2.34 2.35", "Te 2.02 -1.17 2.35", "Te -2.02 -1.17 2.35", "Ga 0.00 0.00 0.99"], "next_states_found": [{"higher_by_eV": {"HSE06": 0.03}, "net_spin_μB": 0, "structure": "One Li lies 1.46 Å beyond the sheet's outer plane of atoms, in a hollow, with 3 Te at 2.81 Å."}]}, {"charge": 0, "method": "HSE06", "net_spin_μB": 1, "structure": "One Li lies 1.48 Å beyond the sheet's outer plane of atoms, in a hollow, with 3 Te at 2.79 Å.", "Bader_charges_e": ["Li +0.89"], "electrons_spread_over_the_cell": 1, "one_electron_levels_in_the_gap_eV": {"HSE06": [], "r²SCAN+rVV10 with spin–orbit coupling": []}, "nearest_atoms": ["Li 0.00 0.00 3.91", "Te 2.02 1.17 2.41", "Te -0.01 -2.35 2.41", "Te -2.04 1.17 2.41", "Ga 2.07 -1.20 1.15", "Ga -0.01 2.40 1.15", "Ga -2.09 -1.20 1.15"], "next_states_found": [{"higher_by_eV": {"HSE06": 0.01}, "net_spin_μB": 1, "structure": "One Li lies 1.49 Å beyond the sheet's outer plane of atoms, in line with a site of Ga along the normal, with 3 Te at 2.78 (×2) and 2.81 Å and 1 Ga at 2.89 Å."}]}, {"charge": -1, "method": "HSE06", "net_spin_μB": 0, "structure": "One Ga lies 0.05 Å outwards and 1.24 Å sideways from a site of Ga, with 2 Ga at 2.49 and 2.55 Å and 2 Te at 2.64 and 2.74 Å. From it, that site's other neighbours are 1 Te at 3.81 Å. One Li lies 1.20 Å beyond the sheet's outer plane of atoms, with 3 Te at 2.68, 2.73 and 2.89 Å and 1 Ga at 2.82 Å. Of the host's atoms, these have drawn apart: Ga–Te from 2.67 to 3.86 Å. The sheet bends by 0.2 Å across the cell.", "Bader_charges_e": ["Ga +0.43", "Li +0.88"], "one_electron_levels_in_the_gap_eV": {"HSE06": ["0.05: filled, 63% on Te, 37% on Ga", "0.10: filled, 61% on Te, 38% on Ga", "0.24: filled, 78% on Te, 18% on Ga", "0.65: filled, 51% on Te, 47% on Ga"], "r²SCAN+rVV10 with spin–orbit coupling": ["0.00 (×2): filled", "0.06 (×2): filled", "0.26 (×2): filled", "0.55 (×2): filled"]}, "charge_correction_eV": 0.63, "nearest_atoms": ["Ga 0.14 -0.40 1.30", "Li -0.97 1.84 3.59", "Ga 0.83 -1.23 -0.95", "Ga -1.33 1.62 0.80", "Te -1.27 -2.42 2.48", "Te 1.44 0.69 3.32", "Te -1.17 4.16 2.16", "Te 2.89 -2.67 2.64", "Te -3.45 0.95 2.39", "Ga 2.84 2.01 1.51", "Ga -3.38 -1.45 1.22", "Ga -1.16 -4.84 1.29", "Ga 4.88 -1.51 1.44", "Ga 2.95 -4.92 1.40", "Ga -1.38 2.15 -1.56", "Te 2.82 -2.55 -2.21"]}], "lowest_neutral_shapes_of_the_search": [{"method": "r²SCAN+rVV10, roughly, in the small cell", "above_the_lowest_eV": 0.0, "net_spin_μB": 1, "structure": "One Li lies 1.50 Å beyond the sheet's outer plane of atoms, in line with a site of Ga along the normal, with 3 Te at 2.77 (×2) and 2.82 Å and 1 Ga at 2.87 Å."}, {"method": "r²SCAN+rVV10, roughly, in the small cell", "above_the_lowest_eV": 0.05, "net_spin_μB": 1, "structure": "One Li lies 1.47 Å beyond the sheet's outer plane of atoms, in a hollow, with 3 Te at 2.77 (×2) and 2.81 Å."}, {"method": "r²SCAN+rVV10, roughly, in the small cell", "above_the_lowest_eV": 0.33, "net_spin_μB": 1, "structure": "One Li lies 1.33 Å beyond the sheet's outer plane of atoms, in a hollow, with 3 Te at 2.70, 2.77 and 2.82 Å. Of the host's atoms, these have drawn apart: Ga–Te from 2.66 to 3.46 Å."}], "run_times": ["r²SCAN+rVV10 single point in our DFT code (36 atoms): 15 s on 4 vCPUs (AMD EPYC).", "r²SCAN+rVV10 rough relaxations of the search, up to eight in turn, in our DFT code, 18 runs (37 atoms): 79 to 7,939 s each on 4 vCPUs (AMD EPYC 9755).", "relaxations with a learned potential, and not DFT (37 atoms): 9 s on one shared H100.", "r²SCAN+rVV10 single point in our DFT code, 5 runs (144 to 145 atoms): 76 to 438 s each on 16 vCPUs (AMD EPYC, AMD EPYC 9755).", "r²SCAN+rVV10 relaxation in our DFT code, 10 runs (145 atoms): 254 to 4,102 s each on 16 vCPUs (AMD EPYC 9755).", "r²SCAN+rVV10 relaxation in our DFT code, in which at least one calculation stopped for want of memory, 2 runs (145 atoms): 424 to 493 s each on 16 vCPUs (AMD EPYC 9755).", "r²SCAN+rVV10 relaxation in our DFT code, 5 runs (145 to 257 atoms): 18 to 30 s each on one H100.", "HSE06 single point in our DFT code (144 atoms): 19 s on one H200.", "HSE06 relaxation in our DFT code, 10 runs (145 atoms): 15 to 45 s each on one H100.", "HSE06 search for a lower electronic state in our DFT code, 5 runs (145 atoms): 50 to 61 s each on one H100.", "r²SCAN+rVV10 search for a lower electronic state in our DFT code, in which at least one calculation stopped for want of memory, 3 runs (145 atoms): 527 to 543 s each on 16 vCPUs (AMD EPYC 9755).", "r²SCAN+rVV10 search for a lower electronic state in our DFT code, 3 runs (145 atoms): 16 to 17 s each on one H100.", "screened hybrid single point in our DFT code (144 atoms): 62 s on one H200.", "screened hybrid single point with a search for a lower electronic state in our DFT code, 3 runs (145 atoms): 70 to 213 s each on one H100.", "rev-vdW-DF2 single point in our DFT code (144 atoms): 58 s on 16 vCPUs (AMD EPYC).", "rev-vdW-DF2 relaxation with a search for a lower electronic state in our DFT code, 3 runs (145 atoms): 232 to 651 s each on 16 vCPUs (AMD EPYC 9755).", "r²SCAN+rVV10 spin–orbit single point in our DFT code (144 atoms): 23 s on one H200.", "r²SCAN+rVV10 spin–orbit single point with a search for a lower electronic state in our DFT code, 3 runs (145 atoms): 19 to 59 s each on one H100.", "r²SCAN+rVV10 single point in our DFT code (256 atoms): 18 s on one H200.", "r²SCAN+rVV10 search for a lower electronic state in our DFT code, 2 runs (145 atoms): 909 to 1,086 s each on 16 vCPUs (AMD EPYC 9755)."]}